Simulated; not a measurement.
{"formula": "Tl2SmErS4", "space_group": "P2/m", "property": "effective masses", "method": {"name": "r²SCAN+rVV10 without spin–orbit coupling or phonons, as the bare bands' conductivity masses, averaged over each edge's carriers at 300 K", "program": "Our DFT code and BoltzTraP2 26.3.1", "known_error": "We have no test with 4f electrons in the core, and in our tests against HSE06 with spin–orbit coupling, r²SCAN's mean masses were 8% off for the electrons of 12 semiconductors and 13% off for the holes of nine, which were mostly too light."}, "notes": ["A carrier's mass is the harmonic mean over directions.", "The distance to the next band is the least at one k-point, among the states within 0.1 eV of the edge.", "Spin–orbit coupling on its heavy atoms can change the masses markedly.", "Real 4f levels, which are left out, can lie within the gap, and then take the place of a band edge.", "Coordinates of k are in the reciprocal axes of the conventional cell.", "The remaining notes are on the crystal's structure and ground state.", "Sm and Er are calculated as trivalent, with their 4f electrons held in the core, so those moments and levels are left out. Their PAW files are pslibrary's, regenerated with an added f projector that was set by agreement with VASP.", "Sm's empty 4f level may really lie below the conduction band, and narrow the gap.", "The gap in r²SCAN+rVV10 is typically 20 to 30% too narrow, by our tests.", "With spin–orbit coupling a gap in r²SCAN+rVV10 is usually too narrow, so it needn't be nearer the real one than the gap without.", "The ground state's values with spin–orbit coupling are our DFT code's without it, plus the changes that VASP finds in r²SCAN, since our DFT code can't add it with our PAW files that hold 4f electrons in the core."], "caution": "The crystal's structure or ground state is in some doubt; see the notes after the results.", "values": {"electron_mass_mₑ": 0.98, "electron_masses_by_direction_mₑ": {"at 7° from [101]": 0.72, "at 14° from [10−1]": 1.1, "along b": 1.3}, "electron_density_of_states_mass_mₑ": 1.3, "effective_density_of_conduction_states_at_300_K_per_cm3": 3.7e+19, "conduction_bottom_at": "zone-boundary point k = (0.5, 0.5, −0.5)", "distance_to_the_next_conduction_band_eV": 0.01, "hole_mass_mₑ": 0.36, "hole_masses_by_direction_mₑ": {"normal to the ab plane": 0.2, "along b": 0.57, "along a": 0.58}, "hole_density_of_states_mass_mₑ": 0.39, "effective_density_of_valence_states_at_300_K_per_cm3": 6.2e+18, "valence_top_at": "zone-boundary point k = (0, 0, 0.5)", "distance_to_the_next_valence_band_eV": 0.78}, "structure": {"cell": {"a": 6.954, "b": 4.012, "c": 7.805, "beta": 107.25}, "sites": [["Tl", "1a", 0, 0, 0], ["Tl", "1e", 0.5, 0.5, 0], ["Sm", "1f", 0, 0.5, 0.5], ["Er", "1g", 0.5, 0, 0.5], ["S", "2m", 0.2417, 0, 0.7028], ["S", "2n", 0.274, 0.5, 0.3005]], "relaxed_in": "r²SCAN+rVV10", "starting_structure": "a calculated one from the Alexandria database"}, "ground_state": {"method": "r²SCAN+rVV10", "program": "our DFT code", "energy_above_hull_meV_per_atom": 4, "magnetic_order_without_4f_moments": "none"}, "notes_on_the_results": {"notes": ["The remaining notes are on the crystal's structure and ground state.", "The ground state's band edges weren't searched for again with spin–orbit coupling, so its gap with that may be too wide."]}, "run_times": {"this_property": ["Our DFT code, r²SCAN+rVV10 single point with band energies, 2 runs (8 atoms, 48 k-points): 7 s (bands at 1 k-point) and 11 s (bands at 75 k-points) on 4 vCPUs (Intel Xeon).", "Our DFT code, r²SCAN+rVV10 single point with band energies, 4 runs (8 atoms, 48 k-points): from 7 s (bands at 275 k-points) to 43 s (bands at 320 k-points) on 16 vCPUs (Intel Xeon), summing to 70 s.", "BoltzTraP2, band interpolation and Boltzmann transport (8 atoms, 5 bands, 576 irreducible k-points): 5 s on 4 vCPUs (AMD EPYC).", "Together these used 20 vCPU-minutes."]}}